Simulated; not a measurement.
{"formula": "GaAlSb2", "space_group": "P-4m2", "property": "self-trapping of a carrier as a small polaron", "of": {"carrier": "electron"}, "method": {"name": "r²SCAN+rVV10 supercell at one k-point, searched from several distortions in PBEsol, with the carrier's self-interaction avoided by taking its energy from an orbital of the distorted, neutral cell and its forces from a run with a twentieth of it", "program": "VASP 6.6.1, with our DFT code for the permittivities", "known_error": "In 34 cases in oxides and halides, of which only three were free holes, it agreed with measurement on whether a carrier traps itself."}, "notes": ["A starting distortion around a single atom was calculated for Ga, and for no other element.", "The values leave out spin–orbit coupling.", "The remaining notes are on the crystal's structure and ground state.", "Without spin–orbit coupling, a narrow gap in r²SCAN+rVV10 of a compound of Sb, Te, Hg or Tl can be too wide as well as too narrow.", "With spin–orbit coupling a gap in r²SCAN+rVV10 is usually too narrow, so it needn't be nearer the real one than the gap without."], "caution": "Some of these results are doubtful; see the notes after them.", "structure": {"cell": {"a": 4.338, "c": 6.129}, "sites": [["Ga", "1a", 0, 0, 0], ["Al", "1c", 0.5, 0.5, 0.5], ["Sb", "2g", 0, 0.5, 0.2487]], "relaxed_in": "r²SCAN+rVV10", "starting_structure": "an ordered model of a disordered alloy, made by putting other elements into a structure from the Materials Project or the Crystallography Open Database and relaxing it with the learned potential PET-OMat"}, "values": {"trapping_energy_eV": 0.0}, "ground_state": {"method": "r²SCAN+rVV10", "program": "our DFT code", "energy_above_hull_meV_per_atom": 4, "magnetic_order": "none"}, "notes_on_the_results": {"notes": ["The supercell has 48 atoms, and its images lie 11.5 Å apart. In that cell, at one mean-value k-point, away from Γ, VASP relaxed one starting distortion with PBEsol, in which it never bound the electron, and then that one with r²SCAN+rVV10. In r²SCAN+rVV10, at that k-point, the undistorted cell's lowest empty orbital is 52% on Ga and 45% on Sb, counting only what lies within spheres about the atoms, which would miss much of it if it is s-like.", "No self-trapped electron was found. From the likeliest starting structure it spread too far to count as localised in both functionals, even when the forces that it exerts on the atoms were artificially increased. So the trapping energy is given as 0. A large polaron, wider than the cell, isn't ruled out.", "Another form of this crystal is 1 meV per atom lower, so this one may be unstable to a distortion that this supercell can't hold."]}, "run_times": {"this_property": ["Our DFT code, r²SCAN single point, 2 runs (4 atoms): 5 s (72 k-points) and 13 s (360 k-points) on 4 vCPUs.", "Our DFT code, r²SCAN single point with band energies, 4 runs (4 atoms, 245 k-points): from 7 s (bands at 7 k-points) to 17 s (bands at 100 k-points) on 4 vCPUs, summing to 45 s.", "Our DFT code, r²SCAN DFPT Γ-point phonons, permittivity and Born charges with their ground state (4 atoms, 245 k-points, 1,568-point k-mesh for the density and further k-points of its own for the field's response): 66 s on 16 vCPUs (Intel Xeon)."]}}